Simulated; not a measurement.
{"formula": "CaAc2Si2", "space_group": "P4/mbm", "property": "relaxed structure and formation energy", "method": {"name": "r²SCAN", "program": "dft", "known_error": "On alloys and other crystals with few anions or none in our tests, it missed measured formation enthalpies by 0.05 eV per atom and volumes by 1.5% on average."}, "notes": ["A learned potential took the relaxation's first steps, and DFT finished it. No distortion of lower symmetry was looked for, except any that an order of spins or orbitals brings, so the crystal may be unstable against one.", "The values with spin–orbit coupling rest on a further run, with no atom moved. All the others leave it out.", "The hull is built from a list of measured and predicted phases of these elements, in the same method. Most of those were relaxed by a learned potential and then loosely by DFT, which in a few left the potential's cell as it was.", "The states at the Fermi level are averaged over about 0.1 eV.", "The formation energy is relative to fcc Ca, fcc Ac and diamond Si.", "Our list of phases has no other structure of this formula, so none was compared.", "Actinium has no stable isotope, so this crystal is radioactive."], "values": {"formation_energy_eV_per_atom": -0.683, "energy_above_hull_meV_per_atom": 0, "cohesive_energy_eV_per_atom": 4.38, "band_gap_eV": 0.0, "states_at_fermi_level_per_eV_per_atom": 0.26, "unenhanced_sommerfeld_coefficient_mJ_per_K2_per_mol_of_atoms": 0.61, "density_g_per_cm3": 6.04, "volume_Å3_per_atom": 30.26, "magnetic_order": "none", "formation_energy_with_spin_orbit_eV_per_atom": -0.683, "band_gap_with_spin_orbit_eV": 0.0, "states_at_fermi_level_with_spin_orbit_per_eV_per_atom": 0.26, "dimensions_of_bonding": 3, "is_polar": false, "nearest_neighbours_Å": {"Si–Si": 2.45, "Ca–Si": 3.25, "Ac–Si": 3.35}, "neighbours": {"Ca": "4 Si at 3.25 Å and 8 Ac at 3.77 Å", "Ac": "6 Si (4 at 3.35 and 2 at 3.38 Å), 4 Ca at 3.77 Å and 5 Ac (1 at 4.05 and 4 at 4.15 Å)", "Si": "1 Si at 2.45 Å, 2 Ca at 3.25 Å and 6 Ac (4 at 3.35 and 2 at 3.38 Å)"}, "lowest_mixture_of_other_formulas": [{"formula": "Ac4Si3", "space_group": "I-43d", "share_of_atoms": 0.7, "formation_energy_eV_per_atom": -0.654, "structure_is_by_analogy": true}, {"formula": "Ca2Si", "space_group": "Pnma", "share_of_atoms": 0.3, "formation_energy_eV_per_atom": -0.544, "structure_is_from": "the Materials Project"}], "energy_above_that_mixture_meV_per_atom": -62}, "structure": {"cell": {"a": 7.993, "c": 4.737}, "sites": [["Ca", "2a", 0, 0, 0], ["Ac", "4h", 0.1791, 0.6791, 0.5], ["Si", "4g", 0.3918, 0.8918, 0]], "relaxed_in": "r²SCAN", "before_relaxation": {"source": "a calculated one from the Alexandria database", "space_group": "P4/mbm", "cell": {"a": 7.978, "c": 4.717}, "sites": [["Ca", "2a", 0, 0, 0], ["Ac", "4h", 0.1788, 0.6788, 0.5], ["Si", "4g", 0.391, 0.891, 0]]}}, "notes_on_the_results": {"notes": ["The relaxed crystal is itself among the listed phases, one from Alexandria.", "No lower state came from starting with parallel spins.", "Its electrons could fill whole bands, but these overlap the next by at least 1.02 eV."]}, "run_times": {"relaxation_and_ground_state": ["The learned potential PET-MAD, first guess at the structure, which DFT may not use (10 atoms): 11 s on 4 vCPUs (Intel Xeon).", "r²SCAN single point, 5 runs (10 atoms): from 6 s (128 k-points, light settings) to 34 s (128 k-points, spin-polarised, light settings) on 4 vCPUs, summing to 1.8 min.", "r²SCAN relaxation (10 atoms, 128 k-points, 5 steps): 24 s on 16 vCPUs (Intel Xeon).", "r²SCAN single point with band energies (10 atoms, 160 k-points, bands at 93 k-points): 18 s on 16 vCPUs (Intel Xeon).", "r²SCAN single point with density of states (10 atoms, 64 k-points, 512-point k-mesh for the density of states): 16 s on 4 vCPUs (AMD EPYC).", "r²SCAN+SOC single point with density of states (10 atoms, 64 k-points, 512-point k-mesh for the density of states): 1.8 min on 16 vCPUs (Intel Xeon).", "Together these used 49 vCPU-minutes."]}}